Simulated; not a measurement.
{"formula": "LaCrTeO6", "space_group": "P-31c", "property": "pair of antisites", "of": {"defect": "Cr and Te on each other's sites", "charge": 0}, "method": {"name": "r²SCAN+U (U = 1 eV on Cr) supercell, relaxed in a fixed cell", "program": "dft", "known_error": "It wasn't checked against measurement; in our tests larger cells changed it by up to 0.52 eV, and may change it by more where the two atoms aren't neighbours or leave their sites."}, "notes": ["Two nearby atoms of unlike elements, from among Cr, La and Te, were exchanged in an antiferromagnetic supercell of 72 atoms that repeats every 10.3 Å, and all atoms were relaxed in the fixed cell.", "Only the neutral defect was calculated, though in a crystal with a gap a charged one may cost less.", "The values leave out spin–orbit coupling.", "The remaining notes are on the crystal's structure and ground state.", "In our tests on oxides, the gap in r²SCAN with a U missed measured ones by 0.5 eV on average, and was about as often too wide as too narrow.", "r²SCAN+U can choose the wrong magnetic order, or give one to a crystal that really has none."], "caution": "Some of these results are doubtful; see the notes after them.", "values": {"energy_to_exchange_two_nearby_atoms_eV": 2.49}, "structure": {"cell": {"a": 5.173, "c": 10.422}, "sites": [["La", "2b", 0, 0, 0], ["Cr", "2c", "1/3", "2/3", 0.25], ["Te", "2d", "2/3", "1/3", 0.25], ["O", "12i", 0.0089, 0.3757, 0.6462]], "relaxed_in": "r²SCAN+U (U = 1 eV on Cr)", "starting_structure": "a calculated one from the Materials Project"}, "ground_state": {"method": "r²SCAN+U", "program": "dft", "energy_above_hull_meV_per_atom": 0, "magnetic_order": "antiferromagnetic"}, "notes_on_the_results": {"notes": ["The cheapest pair is Cr–Te (2.99 Å), whose exchange takes 2.49 eV.", "The mean distance to the atoms that were nearest to each site goes from 1.99 to 1.93 Å with Te on Cr's site (6 O) and from 1.93 to 2.01 Å with Cr on Te's site (6 O, which end at 1.93 to 2.11 Å).", "The exchanged atoms' moments: Cr +2.4 μB, against +2.4 on its own site. Each is counted in a sphere whose size follows the atom's shortest bond, so part of a change can come from that. The crystal's gap in r²SCAN+U is 3.22 eV, and the swap leaves 6.0 electrons in it, about 0.6 eV above the valence band (from 0.3 to 0.9 eV in this cell), and 2.0 empty states in it, about 2.6 eV above the valence band. Further empty levels lie down to about 0.2 eV under the conduction band, and further filled levels lie up to about 0.3 eV above the valence band.", "With a U, electrons can settle in several states. Those beside the swap weren't fully searched, and no start moved an electron between atoms, so a lower state may have been missed.", "A learned potential (PET-OMat) gave DFT its first guess, and found no other low minimum by pushing the atoms around this pair, leaving aside any in which it goes back. Further pairs were relaxed only with that potential, which puts Cr–La (3.96 Å) and La–Te (3.96 Å) higher, though it can misrank them."]}, "run_times": {"this_property": ["The learned potential PET-OMat, relaxations of a supercell with an antisite pair (72 atoms, 3 defect positions): 1.8 min on 16 vCPUs (AMD EPYC).", "r²SCAN+U relaxation in a fixed cell, 2 runs (72 atoms, 2×2×2 k-mesh, spin-polarised, 6 steps): 73 to 82 s each on 16 vCPUs (AMD EPYC).", "r²SCAN+U single point, 4 runs (spin-polarised): from 14 s (36 atoms, 16 k-points) to 1.7 min (72 atoms, 3×3×3 k-mesh) on 16 vCPUs (AMD EPYC), summing to 3.2 min.", "Together these used 2.0 vCPU-hours.", "Its runs, timed or not, include those on the perfect crystal."]}}